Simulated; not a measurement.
{"formula": "Pb4ZrTi3O12", "space_group": "I4mm", "property": "second-order optical susceptibility", "method": {"name": "r²SCAN perturbation theory to third order, for the electrons at low frequency with the ions held", "program": "The DFT code, with our own scripts for the figures over directions", "known_error": "In our tests on 17 crystals with gaps over 1.5 eV in r²SCAN, a main entry was typically 15% from the one measured with infrared light and at worst 3 times it, in NaNO₂, and small entries were far rougher."}, "notes": ["The response has local fields but no excitons, and keeps r²SCAN's own gap, which is about 2.4 eV on its k-mesh, though a mesh can miss the band edges.", "d is half of χ⁽²⁾, in Voigt's notation with x, y and z along a, b and c. Symmetry, and Kleinman's at low frequency, gives the entries that aren't listed, and all change sign in the inverted crystal.", "A powder's d is Kurtz and Perry's root mean square over orientations, which ignores phase matching. The largest d is a size, without its sign.", "Where a cation has a lone pair, as Pb, Bi and Sn can, r²SCAN can greatly overstate the polar distortion, as it did in PbTiO₃ and Sn₂P₂S₆.", "The tests that give the known error had no compound of Pb.", "The values leave out spin–orbit coupling.", "The remaining notes are on the crystal's structure and ground state.", "The gap in r²SCAN is typically 20 to 30% too narrow, by our tests."], "structure": {"cell": {"a": 7.869, "c": 8.669}, "sites": [["Pb", "8c", 0.241, 0.241, 0], ["Zr", "2a", 0, 0, 0.2853], ["Ti", "2a", 0, 0, 0.7703], ["Ti", "4b", 0, 0.5, 0.2744], ["O", "2a", 0, 0, 0.0594], ["O", "2a", 0, 0, 0.5675], ["O", "4b", 0, 0.5, 0.0734], ["O", "8d", 0.2482, 0, 0.8185], ["O", "8d", 0.2601, 0, 0.3261]], "relaxed_in": "r²SCAN", "starting_structure": "an ordered model of a disordered alloy, made by putting other elements into a structure from the Materials Project or the Crystallography Open Database and relaxing it with the learned potential PET-OMat"}, "values": {"powder_d_pm_per_V": 15.3, "largest_d_with_pump_and_harmonic_polarised_alike_pm_per_V": 18.0, "light_polarised_for_that_d": "at θ = 55° from z, at any φ", "d_pm_per_V": {"d31": 15.7, "d33": -0.61}, "refractive_indices_for_light_polarised": {"across c": 2.456, "along c": 2.389}, "miller_ratio_pm_per_V": 0.128}, "ground_state": {"method": "r²SCAN", "program": "dft", "energy_above_hull_meV_per_atom": 17, "magnetic_order": "none"}, "notes_on_the_results": {"notes": ["Miller's ratio is the powder's d over the cube of the mean linear susceptibility. The run bounds its own numerical error at 0.01 pm/V in an entry of d."]}, "run_times": {"this_property": ["r²SCAN DFPT Raman tensors and χ⁽²⁾ with their ground state (20 atoms, 4×4×4 k-mesh, further k-points of its own for the field's response): 2.0 min on 16 vCPUs (AMD EPYC)."]}}